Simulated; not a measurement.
{"formula": "Sr2Pd3Ag", "space_group": "P6_3/mmc", "property": "orbital make-up of the electronic states", "method": {"name": "r²SCAN, with Löwdin's projections of the states", "program": "our DFT code", "known_error": "In our tests on 61 crystals, our DFT code and VASP agreed within 0.05 eV on a centre and 1 point on a share nine times in ten, but another choice of orbitals often changes a share by 10 to 60% of itself, and typically moves a centre by 0.1 eV, or by 0.3 for an early metal's d and 0.7 for a metal's p."}, "notes": ["Our DFT code projects the states on free atoms' orbitals, made orthogonal by Löwdin's method, and our own script averages over energy, so counts and shares are approximate.", "A shell's centre is the mean energy of the middle 80% of its filled states, over all its element's atoms, and its marks are the means around their 10% and 90% points. Its count includes its share of the bonds, so a formally empty shell has one too.", "Energies are from the Fermi level, and states are counted down to −12 eV. A shell may have gaps between its marks, so its centre is a mean and needn't be a level. Weight in a distant band can pull a mark far out, and the centre too.", "Densities of states are of both spins, and are converged to about 5%, except beside narrow peaks and in dips. Those at the Fermi level are averaged over about 0.1 eV, so beside a steep edge they take in its tail.", "The empty d shell of Sr is projected on for the shares, and not for the counts.", "The d shell of Sr is wide enough to take in part of the neighbours' states, so its weight at the Fermi level can be too high."], "caution": "Some of these results are doubtful; see the notes after them.", "values": {"filled_shells": {"Pd 4d": {"electrons_per_atom": 9.6, "centre_eV": -2.58, "lower_mark_eV": -3.9, "upper_mark_eV": -1.4}, "Ag 4d": {"electrons_per_atom": 9.9, "centre_eV": -5.07, "lower_mark_eV": -5.4, "upper_mark_eV": -3.4}}, "states_at_the_fermi_level_per_eV_per_atom": 0.36, "mean_states_per_eV_per_atom_in_ranges_from_the_fermi_level": {"−1.5 to 0 eV": 0.6, "−0.3 to 0 eV": 0.35, "0 to 0.3 eV": 0.38, "0 to 1.5 eV": 0.43}, "shares_at_the_fermi_level_percent": {"Sr 4d": 31, "Pd 4d": 27, "Ag 4d": 2, "the rest": 40}, "states_at_the_fermi_level_per_eV_per_atom_of_its_element": {"Sr 4d": 0.33, "Pd 4d": 0.19, "Ag 4d": 0.052}}, "structure": {"cell": {"a": 5.66, "c": 9.112}, "sites": [["Sr", "4f", "1/3", "2/3", 0.0671], ["Pd", "6h", 0.8319, 0.6638, 0.25], ["Ag", "2a", 0, 0, 0]], "relaxed_in": "r²SCAN", "starting_structure": "a calculated one from the Alexandria database"}, "ground_state": {"method": "r²SCAN", "program": "our DFT code", "energy_above_hull_meV_per_atom": 20, "magnetic_order": "none"}, "notes_on_the_results": {"notes": ["Within 1.5 eV of the Fermi level the density of states, per eV and atom and averaged over about 0.1 eV, is highest (1.86) at −1.40 eV. Within 1.5 eV of the Fermi level it is lowest (0.26) at −0.65 eV.", "The rest of the states lies in shells that aren't named, such as most elements' outer s, or in no orbital, as between the atoms. At the Fermi level it is so large that the named shells are a poor description. Most metals' empty p shells aren't projected on, so their neighbours' counts and shares take in part of that weight.", "The remaining notes are on the crystal's structure and ground state.", "Another structure of this formula, one built by analogy with a form of Sr₂Pd₃Au, in space group R-3m, lies 19 meV per atom below the crystal."]}, "run_times": {"this_property": ["Our DFT code, r²SCAN single point with density of states, 2 runs (12 atoms, 196 k-points, 1,568-point k-mesh for the density of states): 20 to 21 s each on 16 vCPUs (AMD EPYC).", "Of these, the runs added for the analysis of the shells (methods run: r²SCAN) used 5.6 vCPU-minutes.", "Of these, the runs added for the analysis of the Fermi level (methods run: r²SCAN) used 5.3 vCPU-minutes.", "A calculation may also rest on runs that weren't added for it."]}}